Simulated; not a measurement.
{"material": "amorphous SiO₂/largely crystalline HfO₂ with an oxide layer of 50% Ce and 50% Yb, at 3.6×10¹⁴ cations/cm²", "family": "thinner and thicker dipole layers between amorphous silica and largely crystalline hafnia", "design": {"dopant": "Ce", "codopant": "Yb", "share": 50, "cations": 4}, "added_cations_1e14_per_cm2": {"Ce": 1.81, "Yb": 1.81}, "method": "Learned potentials made this structure. NEP89 quenched the two films, and PET-MAD relaxed them, and then, with every mass set to 25 u, melted the middle of the stack at 5000 K, held it at 3200 K for 4.5 ps, cooled it to 1400 K in 9 ps and then to 100 K, and relaxed it. r²SCAN in VASP at 420 eV (PAW, Γ point, dipole correction) then relaxed it for up to 12 steps, towards 0.12 eV/Å. Atoms tagged 0 stayed where the potentials put them, and those tagged 2 moved as one body. A threshold shift is the vacuum step of a blank, which is the same stack with a layer of HfO₂, less this stack's. The learned potential is poor for open 4f shells, so it melted Lu in place of Yb, and only the DFT relaxation tells the two apart. There Yb is trivalent, with its 4f electrons held in the core, so their levels are left out of the gap. Our DFT code has no PAW file of Eu, Gd or Yb with 4f in the core, so VASP calculated these cells. The undoped ones are our DFT code's. The blank's layer has as many cations as this one. What HSE06 adds to the blank is taken from a blank with eight. No cell was tested for whether bonds still join the silica to the hafnia.", "check_against_measurements": "At this dose the method failed its check. With La, Al and Y, mean shifts from the blank were 0.165 V off, where predicting no shift gives 0.166, though the three came out in the measured order. From the stack with no layer, which wasn't the check's zero, they were 0.05 V off. The measured values were interpolated or scaled from other doses, and the other elements and quantities are unchecked at this one. No measured shift was compared for Ce. No measured shift was compared for Yb.", "limits": "There is no silicon channel, gate metal or fixed charge, and the layer was put at the interface by hand. The potentials have no explicit long-range electrostatics. PET-MAD's energies favour large dipoles more than r²SCAN's do, so it probably exaggerates differences between layers. The slab's free faces can set its gap. The melt's height is fixed by an assumed volume for each oxide, which the added thickness mostly repeats.", "note": "This is one small glass. Its step scatters from glass to glass by 0.6 to 1.2 V, depending on the layer, so only the mean of many is a prediction. A state's shares are of its weight inside VASP's PAW spheres, and another division would give other shares.", "zero_of_the_shifts": "The blank only adds HfO₂ to HfO₂, which should shift nothing, yet its vacuum step lies 0.21 ± 0.05 V from that of the stack with no layer, for an unknown cause. So the zero of these shifts is unsure by about that much, and those from the blank were mostly more negative than the measured ones.", "threshold_shift_of_all_cells_V": {"mean": -0.228, "standard_error": 0.074, "cells": 122, "mean_from_the_stack_with_no_layer": -0.015}, "r2SCAN": {"vacuum_step_hafnia_less_silica_eV": -2.121, "slab_gap_eV": 1.124, "highest_filled_state_shares": {"O": 0.9, "Si": 0.01, "Hf": 0.05, "Ce": 0.0, "Yb": 0.04}, "lowest_empty_state_shares": {"O": 0.02, "Si": 0.0, "Hf": 0.0, "Ce": 0.98, "Yb": 0.0}, "threshold_shift_V": 1.796, "largest_force_left_eV_per_angstrom": 0.259, "dopants": {"Ce": {"effective_coordination_number": 5.37, "oxygen_bond_angstrom": 2.245, "share_of_its_oxygens_on_Si": 0.33, "share_of_its_oxygens_on_Hf": 0.92}, "Yb": {"effective_coordination_number": 4.44, "oxygen_bond_angstrom": 2.155, "share_of_its_oxygens_on_Si": 0.5, "share_of_its_oxygens_on_Hf": 0.5}}, "Si_O_Si_bridges": 42, "oxygens_on_one_Si": 12, "O_O_bonds": 0}, "structure_from_the_learned_potentials": {"cell_angstrom": [10.5, 10.5, 28.0], "elements": "O Si O O O O Si O O O Si O O O Si O O Si O Si O Si O O O Si O Si Si O Si Si O O O O Si O O O O O Si O O O O O Si Si Si Si O O O O O O O O Si O O Si Si Si O O Si O Si O Hf O O O Hf Hf Hf O O O Hf Hf O O O Hf Hf O O Hf O O O O Hf O O Hf Hf Hf O O O O O O Hf O Hf O O O O O Hf O Hf Hf O Hf O Hf O O O O O O Hf O Hf O O O O O Hf Hf O O O O O O O Ce Yb O Ce Yb O O O", "tags": "10101111011001011011101010001011110111000010000100101010010000010110110022222221112212211212111112211222112221112121212121212121221122121211121111111111111", "positions_angstrom": [[3.934, 6.294, 12.204], [9.276, 6.598, 8.847], [6.149, 9.636, 9.724], [2.996, 5.014, 5.13], [8.293, 0.213, 10.828], [8.65, 7.221, 12.962], [2.258, 2.144, 12.602], [0.733, 8.78, 12.443], [1.563, 6.036, 6.861], [8.769, 6.36, 10.358], [1.213, 2.297, 9.62], [9.256, 2.443, 7.414], [2.486, 1.594, 8.854], [0.061, 9.973, 14.743], [8.118, 1.306, 7.303], [10.5, 1.22, 9.856], [7.151, 4.67, 15.144], [5.619, 5.34, 8.401], [4.412, 7.686, 10.121], [4.618, 9.265, 10.12], [9.075, 2.759, 11.443], [3.418, 9.474, 7.384], [4.298, 9.944, 11.585], [8.483, 7.932, 8.328], [9.2, 3.346, 14.095], [4.455, 5.193, 5.832], [5.246, 6.572, 5.47], [1.819, 4.564, 6.197], [9.329, 9.856, 15.76], [4.248, 5.209, 7.49], [4.897, 0.898, 12.153], [4.985, 6.473, 11.022], [1.791, 3.163, 13.76], [10.419, 4.975, 12.385], [0.328, 7.123, 8.793], [6.46, 6.98, 11.532], [0.623, 10.171, 13.191], [5.822, 6.746, 14.15], [0.644, 3.569, 8.701], [4.739, 2.2, 7.547], [10.146, 8.079, 6.419], [4.772, 8.794, 6.808], [7.932, 6.356, 11.752], [6.522, 4.073, 7.882], [7.016, 1.912, 6.269], [3.622, 9.763, 8.986], [6.17, 6.789, 7.928], [10.051, 0.702, 12.553], [5.922, 2.996, 6.791], [5.887, 7.631, 6.555], [9.506, 1.223, 11.151], [8.675, 8.676, 6.903], [3.852, 2.107, 12.322], [8.685, 10.321, 6.952], [1.633, 2.633, 11.159], [0.257, 4.085, 6.094], [2.465, 3.141, 6.718], [7.808, 4.82, 12.273], [2.119, 8.528, 7.237], [7.323, 1.287, 8.718], [10.026, 3.853, 7.547], [3.101, 0.407, 6.651], [5.366, 3.873, 5.531], [8.119, 3.418, 15.381], [0.922, 7.451, 7.3], [9.19, 3.976, 12.503], [5.96, 1.39, 11.025], [9.201, 5.213, 7.948], [6.921, 0.514, 10.056], [5.292, 5.253, 9.974], [3.167, 1.871, 7.399], [7.318, 8.254, 6.065], [9.996, 2.359, 21.341], [8.641, 9.363, 22.801], [3.39, 5.859, 22.811], [8.64, 5.858, 22.803], [10.008, 5.858, 21.334], [7.339, 4.106, 22.44], [10.008, 9.36, 21.332], [9.807, 5.878, 19.157], [4.107, 1.102, 16.438], [7.43, 8.644, 18.41], [2.094, 7.608, 22.441], [7.345, 7.609, 22.432], [0.82, 7.728, 17.644], [8.582, 0.623, 20.851], [6.191, 2.361, 22.869], [0.726, 3.657, 15.34], [5.522, 8.551, 17.593], [3.332, 4.101, 20.86], [0.912, 1.933, 16.258], [2.086, 0.611, 22.448], [7.471, 5.157, 18.182], [4.374, 9.312, 19.177], [5.432, 9.088, 15.613], [4.711, 4.141, 17.215], [5.416, 5.416, 15.8], [0.938, 2.359, 22.87], [5.861, 4.106, 21.056], [3.002, 4.327, 18.598], [9.046, 4.067, 18.58], [4.756, 5.859, 21.338], [0.612, 4.106, 21.058], [6.2, 5.864, 22.861], [4.726, 5.541, 19.301], [10.02, 2.27, 19.162], [3.344, 7.611, 20.857], [5.86, 0.613, 21.056], [4.744, 2.36, 21.348], [2.322, 2.323, 18.576], [3.841, 0.827, 18.372], [2.155, 6.018, 18.997], [6.201, 9.357, 22.862], [9.271, 3.687, 16.558], [5.871, 7.61, 21.044], [9.46, 0.319, 17.057], [7.339, 0.612, 22.44], [3.603, 5.929, 15.205], [4.755, 9.361, 21.34], [0.755, 1.131, 17.987], [3.382, 2.362, 22.829], [2.478, 8.035, 18.887], [8.583, 4.1, 20.852], [5.996, 4.053, 18.797], [0.949, 5.862, 22.865], [2.087, 10.153, 18.337], [3.39, 9.362, 22.812], [4.774, 2.432, 19.27], [0.612, 0.613, 21.057], [3.331, 0.623, 20.862], [1.841, 6.573, 16.212], [3.569, 7.663, 17.316], [2.087, 4.106, 22.447], [8.632, 2.361, 22.82], [0.34, 5.724, 15.144], [0.623, 7.61, 21.048], [6.29, 6.894, 16.718], [8.596, 7.611, 20.847], [5.831, 0.641, 15.534], [9.323, 7.752, 18.39], [9.871, 9.438, 19.251], [0.948, 9.356, 22.864], [5.527, 0.591, 13.592], [7.86, 10.05, 15.074], [1.918, 7.72, 14.584], [1.888, 4.515, 16.818], [9.157, 8.27, 16.295], [7.898, 0.449, 18.725], [3.857, 7.568, 13.828], [7.19, 2.15, 15.697], [7.367, 7.834, 14.799], [0.326, 6.863, 13.248], [1.97, 0.6, 13.112], [5.999, 0.162, 17.708], [7.488, 2.619, 18.771]]}, "structure_after_r2SCAN": {"cell_angstrom": [10.5, 10.5, 28.0], "elements": "O Si O O O O Si O O O Si O O O Si O O Si O Si O Si O O O Si O Si Si O Si Si O O O O Si O O O O O Si O O O O O Si Si Si Si O O O O O O O O Si O O Si Si Si O O Si O Si O Hf O O O Hf Hf Hf O O O Hf Hf O O O Hf Hf O O Hf O O O O Hf O O Hf Hf Hf O O O O O O Hf O Hf O O O O O Hf O Hf Hf O Hf O Hf O O O O O O Hf O Hf O O O O O Hf Hf O O O O O O O Ce Yb O Ce Yb O O O", "tags": "10101111011001011011101010001011110111000010000100101010010000010110110022222221112212211212111112211222112221112121212121212121221122121211121111111111111", "positions_angstrom": [[4.1, 6.312, 12.302], [9.276, 6.598, 8.847], [6.163, 9.616, 9.642], [2.996, 5.014, 5.13], [8.373, 0.042, 10.723], [8.896, 7.036, 12.966], [2.385, 2.085, 12.508], [1.073, 8.549, 12.462], [1.563, 6.036, 6.861], [8.844, 6.287, 10.357], [1.215, 2.284, 9.596], [9.256, 2.443, 7.414], [2.486, 1.594, 8.854], [0.344, 9.828, 14.662], [8.118, 1.306, 7.303], [10.549, 1.156, 9.796], [7.446, 4.445, 15.153], [5.619, 5.34, 8.401], [4.502, 7.675, 10.185], [4.648, 9.256, 10.098], [9.174, 2.549, 11.494], [3.418, 9.474, 7.384], [4.42, 9.943, 11.576], [8.483, 7.932, 8.328], [9.451, 3.146, 14.058], [4.455, 5.193, 5.832], [5.246, 6.572, 5.47], [1.819, 4.564, 6.197], [9.651, 9.678, 15.704], [4.248, 5.209, 7.49], [5.032, 0.878, 12.132], [5.104, 6.464, 11.068], [1.991, 3.068, 13.719], [10.579, 4.812, 12.339], [0.328, 7.123, 8.793], [6.616, 6.885, 11.572], [0.847, 9.99, 13.09], [6.11, 6.549, 14.135], [0.644, 3.569, 8.701], [4.739, 2.2, 7.547], [10.146, 8.079, 6.419], [4.772, 8.794, 6.808], [8.079, 6.216, 11.77], [6.522, 4.073, 7.882], [7.016, 1.912, 6.269], [3.622, 9.763, 8.986], [6.17, 6.789, 7.928], [10.158, 0.355, 12.424], [5.922, 2.996, 6.791], [5.887, 7.631, 6.555], [9.588, 1.029, 11.101], [8.675, 8.676, 6.903], [3.97, 2.08, 12.205], [8.685, 10.321, 6.952], [1.66, 2.598, 11.135], [0.257, 4.085, 6.094], [2.465, 3.141, 6.718], [7.978, 4.674, 12.279], [2.119, 8.528, 7.237], [7.323, 1.287, 8.718], [10.026, 3.853, 7.547], [3.101, 0.407, 6.651], [5.366, 3.873, 5.531], [8.429, 3.204, 15.367], [0.922, 7.451, 7.3], [9.358, 3.807, 12.488], [6.138, 1.347, 11.054], [9.201, 5.213, 7.948], [6.99, 0.444, 10.02], [5.335, 5.257, 9.986], [3.167, 1.871, 7.399], [7.318, 8.254, 6.065], [10.454, 2.204, 21.223], [9.099, 9.207, 22.683], [3.848, 5.703, 22.693], [9.099, 5.703, 22.685], [10.467, 5.702, 21.216], [7.798, 3.951, 22.322], [10.467, 9.204, 21.214], [10.243, 5.713, 19.062], [4.454, 0.959, 16.41], [7.833, 8.529, 18.329], [2.552, 7.453, 22.323], [7.804, 7.454, 22.314], [1.188, 7.59, 17.626], [9.04, 0.467, 20.733], [6.649, 2.205, 22.751], [1.009, 3.422, 15.354], [5.903, 8.395, 17.505], [3.791, 3.946, 20.742], [1.264, 1.69, 16.231], [2.544, 0.455, 22.33], [7.893, 4.992, 18.095], [4.815, 9.152, 19.114], [5.742, 8.918, 15.502], [5.084, 3.967, 17.161], [5.737, 5.254, 15.736], [1.397, 2.204, 22.752], [6.32, 3.951, 20.938], [3.421, 4.081, 18.485], [9.457, 3.909, 18.521], [5.215, 5.704, 21.22], [1.071, 3.951, 20.94], [6.659, 5.709, 22.743], [5.186, 5.403, 19.209], [10.445, 2.125, 19.073], [3.803, 7.456, 20.739], [6.318, 0.458, 20.938], [5.202, 2.205, 21.23], [2.709, 2.099, 18.526], [4.234, 0.65, 18.332], [2.657, 5.861, 18.708], [6.66, 9.202, 22.744], [9.606, 3.461, 16.517], [6.33, 7.455, 20.926], [9.812, 0.142, 16.999], [7.797, 0.456, 22.322], [3.897, 5.768, 15.272], [5.214, 9.205, 21.222], [1.135, 0.9, 17.954], [3.84, 2.206, 22.711], [2.908, 7.885, 18.791], [9.041, 3.944, 20.734], [6.412, 3.91, 18.71], [1.407, 5.707, 22.747], [2.511, 9.957, 18.278], [3.848, 9.206, 22.694], [5.185, 2.283, 19.166], [1.071, 0.458, 20.939], [3.79, 0.467, 20.744], [2.13, 6.296, 16.255], [3.988, 7.601, 17.217], [2.546, 3.951, 22.329], [9.091, 2.205, 22.702], [0.648, 5.487, 15.168], [1.081, 7.454, 20.93], [6.652, 6.733, 16.649], [9.054, 7.456, 20.729], [6.133, 0.477, 15.471], [9.734, 7.606, 18.334], [10.296, 9.309, 19.153], [1.407, 9.201, 22.746], [5.649, 0.603, 13.591], [8.154, 9.863, 15.057], [2.167, 7.5, 14.666], [2.214, 4.222, 16.788], [9.504, 8.09, 16.235], [8.248, 0.312, 18.632], [4.121, 7.495, 13.987], [7.532, 1.924, 15.721], [7.68, 7.656, 14.752], [0.639, 6.642, 13.26], [2.094, 0.538, 12.98], [6.352, -0.023, 17.618], [7.902, 2.468, 18.751]]}, "run_times": ["melt and quench of 2 cells with the learned potential PET-MAD, 64 runs (155 atoms): 1,972 to 4,486 s each on 4 vCPUs (AMD EPYC, Intel Xeon).", "r²SCAN relaxation in VASP, 128 runs (155 atoms): 1,279 to 12,850 s each on 16 vCPUs (AMD EPYC, Intel Xeon).", "HSE06 single point in VASP, 4 runs (155 atoms): 1,274 to 2,523 s each on 16 vCPUs (AMD EPYC, Intel Xeon)."]}